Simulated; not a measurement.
{"formula": "YRh2Zn3", "space_group": "Cmcm", "property": "Bader charges", "method": {"name": "r²SCAN, with Bader's analysis of the density", "program": "our DFT code", "known_error": "In our tests on over 100 crystals, our DFT code's and VASP's mean charges of an element differed by 0.01 e in the median, and by about 0.3 e at most, in perchlorates, where our DFT code's match a calculation with all the electrons."}, "notes": ["Sites are numbered by element in the order of the structure's list, and are given only where an element's atoms differ by 0.05 e or more.", "A Bader charge is not an oxidation state: in a salt it's usually smaller, and in an alloy it also counts how the atoms share the space.", "Our own script averages the atoms' charges, and gives any maximum of the density on a bond between two like atoms of a non-metal or metalloid to those atoms.", "Electrons between the atoms, as in an electride, count as an atom's unless the density has a maximum there."], "values": {"mean_charges_e": {"Y": 1.71, "Rh": -0.98, "Zn": 0.08}, "charges_of_unlike_sites_e": {"Zn1": 0.12, "Zn2": 0.06}, "mean_basin_volumes_Å3": {"Y": 15.9, "Rh": 20.4, "Zn": 14.9}}, "structure": {"cell": {"a": 8.763, "b": 8.091, "c": 5.721}, "sites": [["Y", "4c", 0, 0.1408, 0.25], ["Rh", "8e", 0.2627, 0, 0], ["Zn", "4c", 0, 0.5135, 0.25], ["Zn", "8g", 0.1739, 0.7647, 0.25]], "relaxed_in": "r²SCAN", "starting_structure": "a calculated one from the Alexandria database"}, "ground_state": {"method": "r²SCAN", "program": "our DFT code", "energy_above_hull_meV_per_atom": 45, "magnetic_order": "none"}, "notes_on_the_results": {"notes": ["The remaining notes are on the crystal's structure and ground state.", "The crystal lies 45 meV per atom above another structure of this formula, one from OQMD in space group P6/mmm."]}, "run_times": {"this_property": ["Our DFT code, r²SCAN single point with Bader charges (12 atoms, 432 k-points): 80 s on 4 vCPUs (Intel Xeon)."]}}